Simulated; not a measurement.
{"formula": "Fr2CeF6", "space_group": "P-3m1", "property": "relaxed structure and formation energy", "method": {"name": "r²SCAN+U (U = 1 eV on Ce)", "program": "dft", "known_error": "On oxides and halides of Ce and uranium in our tests, it missed measured formation enthalpies by 0.04 eV per atom on average."}, "notes": ["A learned potential took the relaxation's first steps, and DFT finished it. No distortion of lower symmetry was looked for, except any that an order of spins or orbitals brings, so the crystal may be unstable against one.", "The values with spin–orbit coupling rest on a further run, with no atom moved. All the others leave it out.", "The hull is built from a list of measured and predicted phases of these elements, in the same method. Most of those were relaxed by a learned potential and then loosely by DFT, which in a few left the potential's cell as it was.", "The energies of the metals with a U, and of O₂, F₂ and Cl₂, each have a shift that is fitted to measured formation enthalpies.", "In our tests on fluorides of Cr and Co, the method favoured the metal's higher valence by about 0.2 eV per metal atom, which bears on the energy above the hull.", "The formation energy is relative to bcc Fr (a calculated form, as the solid has never been made), Ce's fitted energy and F₂'s fitted energy.", "Nearly all the compounds of Fr from which the hull is built are copies of like elements' compounds, so a missing competing phase is likelier than usual.", "Francium has no stable isotope, so this crystal is radioactive.", "The formation energy isn't corrected for spin–orbit coupling.", "In our tests on UO₂, CeO₂ and CeF₃, the gap in r²SCAN+U was about 1 to 3 eV too narrow (against the measured gaps in Chen and Kaltsoyannis, J. Phys. Chem. C 126, 11426, 2022; Lukens et al., Chemical Science, 2023; and Itoh et al., Journal of Luminescence, 2009).", "With spin–orbit coupling a gap in r²SCAN+U is usually too narrow, so it needn't be nearer the real one than the gap without."], "structure": {"cell": {"a": 6.726, "c": 5.036}, "sites": [["Fr", "2d", "1/3", "2/3", 0.2977], ["Ce", "1a", 0, 0, 0], ["F", "6i", 0.1575, 0.8425, 0.7708]], "relaxed_in": "r²SCAN+U (U = 1 eV on Ce)", "before_relaxation": {"source": "a guess, made by putting other elements into another crystal's structure, with its cell estimated from like compounds, by learned potentials and a fit to DFT's volumes", "space_group": "P-3m1", "cell": {"a": 6.679, "c": 5.024}, "sites": [["Fr", "2d", "1/3", "2/3", 0.295], ["Ce", "1a", 0, 0, 0], ["F", "6i", 0.1613, 0.8387, 0.7671]]}}, "values": {"formation_energy_eV_per_atom": -3.58, "energy_above_hull_meV_per_atom": 0, "band_gap_eV": 3.64, "gap_is_direct": true, "least_direct_gap_eV": 3.64, "density_g_per_cm3": 5.89, "volume_Å3_per_atom": 21.92, "magnetic_order": "none", "band_gap_with_spin_orbit_eV": 3.27, "least_direct_gap_with_spin_orbit_eV": 3.27, "dimensions_of_bonding": 3, "is_polar": false, "nearest_neighbours_Å": {"Ce–F": 2.17, "Fr–F": 3.14}, "neighbours": {"Fr": "12 F (3 at 3.14, 3 at 3.35 and 6 at 3.38 Å) [FrF₁₂ anticuboctahedron]", "Ce": "6 F at 2.17 Å [CeF₆ octahedron, angles 86 to 94°]", "F": "1 Ce at 2.17 Å and 4 Fr (1 at 3.14, 1 at 3.35 and 2 at 3.38 Å)"}, "lowest_mixture_of_other_formulas": [{"formula": "Fr3CeF7", "space_group": "Cm", "share_of_atoms": 0.611, "formation_energy_eV_per_atom": -3.45, "structure_is_by_analogy": true}, {"formula": "FrCeF5", "space_group": "P2_1/c", "share_of_atoms": 0.389, "formation_energy_eV_per_atom": -3.768, "structure_is_by_analogy": true}], "energy_above_that_mixture_meV_per_atom": -6}, "notes_on_the_results": {"notes": ["Another structure of this formula, one built by analogy with a form of Cs₂PrF₆, in space group P-62m, lies 14 meV per atom above the crystal.", "The relaxed crystal is itself among the listed phases, one built by analogy with a form of Cs₂CeF₆.", "No moments survive from a start with parallel spins.", "Occupations of the f shells' natural orbitals, out of 1 for each spin, with U = 1 eV on Ce: Ce, 0.11, 0.10 × 2, 0.04, 0.03 × 2, 0.00 in both spins.", "The band gap is direct, at A. The valence bands are as high at M, to within 0.01 eV."]}, "run_times": {"relaxation_and_ground_state": ["The learned potential PET-MAD, first guess at the structure, which DFT may not use (9 atoms): 14 s on 4 vCPUs (Intel Xeon).", "r²SCAN+U single point, 3 runs (9 atoms): from 17 s (36 k-points) to 45 s (60 k-points, spin-polarised) on 4 vCPUs (Intel Xeon), summing to 93 s.", "r²SCAN+U relaxation (9 atoms, 60 k-points, 6 steps): 66 s on 4 vCPUs (Intel Xeon).", "r²SCAN+U single point with band energies, 2 runs (9 atoms, 243 k-points): 29 s (bands at 21 k-points) and 36 s (bands at 51 k-points) on 4 vCPUs (Intel Xeon).", "r²SCAN+U+SOC single point with band energies (9 atoms, 36 k-points, bands at 9 k-points): 74 s on 4 vCPUs (Intel Xeon).", "r²SCAN+U+SOC single point with band energies (9 atoms, 36 k-points, with a search for the band edges over many further k-points): 44 s on 16 vCPUs (Intel Xeon).", "Together these used 33 vCPU-minutes."]}}